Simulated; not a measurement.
{"formula": "CsHg2VCl8", "space_group": "P-1", "property": "electric field gradients and quadrupole couplings", "method": {"name": "r²SCAN+rVV10", "program": "dft", "known_error": "These runs use the DFT code's usual PAW data, as the ground state did."}, "notes": ["The gradients are for atoms at rest. Vzz is the tensor's principal value of largest size. A coupling is the size of eQVzz/h, for the isotope's tabulated quadrupole moment Q (Stone, IAEA, INDC(NDS)-0833, 2021). A site's number counts its element's sites in the structure's order.", "Spin–orbit coupling is left out, which can move the gradients at and beside Hg. In our tests it moved some heavy elements' by next to nothing, and Bi's in Bi₂Se₃ by over half.", "We haven't compared a gradient at Hg with measurement, so the known error doesn't cover it.", "The gradients are those of the magnetic state, whose order, uneven filling of the orbitals or slight distortion can give a site a gradient or an asymmetry that the structure's symmetry forbids. Where it makes a site's atoms differ, the largest is given. An NQR line leaves out the hyperfine field of that order, which would split it.", "The remaining notes are on the crystal's structure and ground state.", "Without a U, the gap in r²SCAN+rVV10 of a compound with moments on an open d shell can be several times too narrow.", "r²SCAN+rVV10 can choose the wrong magnetic order, or give one to a crystal that really has none."], "caution": "Some of these results are doubtful; see the notes after them.", "values": {"sites": {"Cs": {"Vzz_1e21_V_per_m2": -6.33, "asymmetry": 0.5, "isotope": "133Cs", "quadrupole_coupling_size_MHz": 0.525, "highest_NQR_line_MHz": 0.11}, "Hg": {"Vzz_1e21_V_per_m2": -29.4, "asymmetry": 0.4, "Vzz_axis": "towards a neighbouring Cl", "isotope": "201Hg", "quadrupole_coupling_size_MHz": 275, "highest_NQR_line_MHz": 141}, "V": {"Vzz_1e21_V_per_m2": -7.08, "asymmetry": 0.48, "isotope": "51V", "quadrupole_coupling_size_MHz": 8.9, "highest_NQR_line_MHz": 1.86}, "Cl1": {"Vzz_1e21_V_per_m2": -8.08, "asymmetry": 0.82, "isotope": "35Cl", "quadrupole_coupling_size_MHz": 16.0, "highest_NQR_line_MHz": 8.83}, "Cl2": {"Vzz_1e21_V_per_m2": 6.77, "asymmetry": 0.69, "isotope": "35Cl", "quadrupole_coupling_size_MHz": 13.4, "highest_NQR_line_MHz": 7.21}, "Cl3": {"Vzz_1e21_V_per_m2": 11.4, "asymmetry": 0.9, "isotope": "35Cl", "quadrupole_coupling_size_MHz": 22.6, "highest_NQR_line_MHz": 12.7}, "Cl4": {"Vzz_1e21_V_per_m2": 15.6, "asymmetry": 0.37, "isotope": "35Cl", "quadrupole_coupling_size_MHz": 30.8, "highest_NQR_line_MHz": 15.8}}}, "structure": {"cell": {"a": 6.389, "b": 6.755, "c": 8.061, "alpha": 79.4, "beta": 83.34, "gamma": 86.97}, "sites": [["Cs", "1a", 0, 0, 0], ["Hg", "2i", 0.5018, 0.5318, 0.2354], ["V", "1g", 0, 0.5, 0.5], ["Cl", "2i", 0.0736, 0.5455, 0.7735], ["Cl", "2i", 0.1825, 0.7896, 0.3773], ["Cl", "2i", 0.3246, 0.2948, 0.4769], ["Cl", "2i", 0.4724, 0.2347, 1.0358]], "relaxed_in": "r²SCAN+rVV10", "starting_structure": "a calculated one from the Alexandria database"}, "ground_state": {"method": "r²SCAN+rVV10", "program": "dft", "energy_above_hull_meV_per_atom": 39, "magnetic_order": "antiferromagnetic"}, "notes_on_the_results": {"notes": ["Where the asymmetry is near 1, Vzz's sign and axis say little.", "The remaining notes are on the crystal's structure and ground state.", "The crystal's relaxation moved far from the starting structure."]}, "run_times": {"this_property": ["r²SCAN+rVV10 single point with electric field gradients (24 atoms, 60 k-points, spin-polarised): 1.7 min on 16 vCPUs (Intel Xeon)."]}}